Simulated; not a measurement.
{"formula": "MgMn2C", "space_group": "P6_3/mmc", "property": "optical response and colour of a metal", "method": {"name": "r²SCAN", "program": "dft", "known_error": "In our tests on 21 metals, its reflectance near 633 nm missed the measured one by 4 percentage points in the median, but by 19 to 28 in copper, TiN and AuAl₂, and in an earlier test by 38 in VN."}, "notes": ["The spectrum is that of independent particles, without local fields or spin–orbit coupling. The free electrons' damping isn't calculated, but taken as 0.1 eV. The transitions between bands are smeared by 0.1 eV, and their lifetimes, which would smooth peaks and dips, are left out.", "A reflectance is a flat surface's at normal incidence, and the colour is that of its mirror reflection in daylight. They and ε are means over polarisations. The film is free-standing and has that mean ε, and the sunlight is AM1.5G. The sphere is far smaller than the wavelength, and a value for a range is a mean over photon energy. The dip is the lowest clear local minimum from 390 to 750 nm, and its place is only rough.", "These are the figures of the magnetic order that is given, and can change much with that order. The plasma energy and colour can be far off if the moments are false.", "The lowest plasmon is taken as the first energy at which ε₁ rises through zero with an ε₂ under 2, or under 5 if that zero is sharp. The strongest peak of energy loss can lie far higher. Over 8 eV ε₁ often grazes zero, so the plasmon can be many eV wide, and another zero could have counted. Its energy hasn't been tested against measurement.", "The remaining notes are on the crystal's structure and ground state.", "r²SCAN can give a metal moments that are too large, or that the real one lacks, and can choose the wrong order."], "structure": {"cell": {"a": 2.945, "c": 13.666}, "sites": [["Mg", "2c", "1/3", "2/3", 0.25], ["Mn", "4f", "1/3", "2/3", 0.5763], ["C", "2a", 0, 0, 0]], "relaxed_in": "r²SCAN", "starting_structure": "a calculated one from the Alexandria database"}, "values": {"unscreened_plasma_energy_of_free_electrons_eV": 2.83, "least_unscreened_plasma_energy_over_polarisations_eV": 1.44, "polarisation_of_plasmon_and_onset": "across c", "lowest_plasmon_eV": 12.06, "interband_onset_eV": null, "reflectance_percent": {"450 nm": 44, "550 nm": 45, "633 nm": 51, "650 nm": 51}, "permittivity_at_633_nm": {"ε1": -0.52, "ε2": 18}, "dip_in_reflectance": {"wavelength_nm": 410, "reflectance_percent": 39}, "interband_ε2": {"0.5 eV": 50, "0.75 eV": 36, "1 eV": 42, "1.25 eV": 27, "1.5 eV": 23, "2 eV": 17, "3 eV": 10, "5 eV": 9.4}, "plasmonic_quality_−ε1/ε2_at_633_nm": 0.03, "colour_CIELAB": {"L*": 74, "a*": 2, "b*": 3, "C*": 4}, "sunlight_absorbed_by_an_opaque_piece_percent": 46, "daylight_through_a_10_nm_film_percent": 31, "width_of_hyperbolic_range_eV": 0.0, "absorption_of_a_small_sphere_in_water_um2_per_um3": {"400 to 700 nm": 17, "700 to 1350 nm": 6.1}, "mean_interband_ε2_from_800_to_2500_nm": 35}, "ground_state": {"method": "r²SCAN", "program": "dft", "energy_above_hull_meV_per_atom": 56, "magnetic_order": "antiferromagnetic"}, "notes_on_the_results": {"notes": ["The free electrons' plasma energy is 2.83 eV (3.3 across c and 1.4 along c). The plasmon is given for light polarised across c, where the crystal conducts best. That polarisation's ε₁ first rises through zero at 0.63 eV, but with an ε₂ of 25 that is too damped to count as a plasmon. The lowest zero that is sharp, or has little loss, is the plasmon at 12.06 eV.", "Up to 8 eV, the mean ε₂ of the transitions between bands has local peaks of 14 at 3.4 eV and 12 at 4.2 eV. For light polarised across c, the ε₂ of the transitions between bands is already over 1 at 0.3 eV, the lowest energy that is looked at, so no onset is given. A clear window, in which it stays under 1 just above the plasmon, is looked for only where the plasmon lies under 5 eV.", "At 633 nm, by axis, ε is −2.4 + 22i across c and 3.3 + 11i along c. Depending on the polarisation, it reflects 57% across c and 39% along c, a contrast of 18 points.", "Between 0.5 and 5 eV, a small sphere of it in water absorbs with its most prominent peak at 2.96 eV, where its cross-section for each volume is 25 μm² per μm³ and ε is 1.4 + 10i for the polarisation that absorbs most. By 5 eV that cross-section has risen further, to 50. The sphere's plasmon needs ε₁ near −3.5 and a small ε₂.", "From 3.30 eV to 4.41 eV, ε₁ is negative for one polarisation and positive for another, and that is the widest of several such stretches. But to count as hyperbolic it has to be larger in size than ε₂ in both, and no such range is 0.05 eV wide. Within that stretch it comes nearest at 4.32 eV, where ε is −1.7 + 10i across c and 2.8 + 16i along c."]}, "run_times": {"this_property": ["r²SCAN single point with independent-particle optics (8 atoms, 1,156 k-points, 98 bands, k·p interpolation between the k-points, spin-polarised): 42 s on 16 vCPUs (AMD EPYC)."]}}